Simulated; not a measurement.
{"material": "amorphous Al₈₀Ca₂₀ oxynitride with 41% N", "nominal_atomic_percent": {"Al": 37.01, "Ca": 9.25, "N": 22.03, "O": 31.71}, "how_its_cells_were_made": "The learned potential PET-MAD-S 1.6 cooled 6 melts of about 98 atoms (starting temperature 3400 to 4100 K) at 75 to 89 K/ps, with its pressure corrected to DFT's, to 45% of their starting temperature, and then to 300 K in a few ps. VASP, in r²SCAN+rVV10 without spin, then relaxed each glass's atoms and volume at 0 K. Springs kept the hot anions from pairing. So fast a quench leaves more disorder than a real glass has, and the composition may really crystallise or unmix.", "cell": "Number 6 of 6. One cell's values scatter about the glass's.", "atoms_in_the_cell": {"Al": 36, "Ca": 10, "N": 22, "O": 31}, "structure": {"method": "A learned potential's quench, last relaxed in r²SCAN+rVV10 by our DFT code.", "cubic_cell_side_angstrom": 10.663, "positions_angstrom": {"Al": [[1.2, 6.24, 0.97], [5.94, 2.87, 4.7], [9.57, 8.76, 0.75], [9.86, 0.08, 3.25], [9.74, 2.3, 8.56], [1.06, 2.2, 5.15], [0.28, 7.97, 3.38], [3.13, 3.07, 7.15], [1.89, 1.36, 8.57], [3.46, 3.09, 4.02], [9.92, 7.76, 6.47], [4.9, 1.02, 2.04], [10.63, 9.75, 8.5], [9.78, 0.05, 5.98], [2.35, 10.66, 3.37], [8.28, 10.59, 9.05], [0.72, 6.74, 8.5], [8.49, 7.34, 9.08], [3.07, 9.17, 8.43], [6.78, 5.8, 3.39], [10.0, 1.22, 0.22], [3.74, 5.07, 1.51], [7.03, 9.11, 2.38], [1.28, 5.13, 3.66], [4.99, 5.08, 5.89], [5.06, 10.02, 4.6], [4.37, 2.77, 10.05], [6.81, 1.96, 9.91], [0.63, 4.47, 6.73], [5.94, 8.33, 9.96], [6.45, 5.18, 8.94], [1.55, 4.03, 9.58], [7.2, 0.64, 4.2], [6.63, 6.44, 0.97], [7.91, 8.43, 4.89], [9.5, 6.04, 1.49]], "Ca": [[3.65, 8.88, 1.07], [1.68, 2.74, 1.68], [5.74, 7.75, 7.0], [3.82, 6.87, 3.52], [2.37, 8.07, 5.88], [3.57, 5.95, 9.13], [8.39, 5.14, 6.46], [6.57, 3.44, 1.79], [5.11, 0.67, 7.39], [9.5, 3.39, 3.3]], "N": [[9.79, 10.12, 10.22], [0.69, 2.25, 9.74], [5.81, 6.5, 9.97], [4.27, 3.37, 5.7], [5.97, 10.47, 3.0], [0.59, 3.99, 4.95], [2.28, 1.71, 3.9], [7.95, 5.32, 2.01], [0.83, 5.69, 9.95], [2.92, 4.54, 3.08], [5.37, 5.68, 2.14], [5.49, 1.78, 0.52], [3.18, 4.0, 0.07], [3.63, 1.96, 8.58], [8.59, 2.03, 10.03], [8.57, 10.19, 4.63], [10.05, 8.0, 8.42], [6.56, 4.72, 4.87], [2.13, 4.43, 7.83], [0.28, 4.93, 2.07], [0.02, 7.58, 1.61], [9.54, 0.52, 7.74]], "O": [[0.23, 9.31, 6.35], [2.28, 7.61, 8.2], [1.71, 10.25, 8.75], [1.56, 6.92, 4.01], [7.51, 2.32, 3.78], [9.68, 7.7, 4.58], [6.11, 8.41, 1.06], [5.46, 5.42, 7.53], [6.69, 0.62, 8.79], [8.07, 5.7, 8.58], [9.85, 3.61, 7.42], [1.7, 1.87, 6.8], [4.21, 6.63, 5.61], [5.82, 1.04, 5.3], [10.33, 1.23, 4.76], [4.94, 2.49, 3.17], [6.23, 9.06, 5.4], [7.34, 8.79, 8.98], [3.26, 0.27, 1.82], [6.04, 3.54, 9.45], [4.34, 8.98, 9.63], [7.11, 7.63, 3.45], [2.91, 6.71, 1.18], [8.11, 7.5, 6.43], [8.51, 7.28, 0.25], [0.18, 6.21, 6.79], [0.76, 9.76, 3.29], [8.71, 9.62, 2.07], [3.46, 9.41, 4.09], [10.21, 1.4, 1.99], [3.93, 9.46, 6.95]]}}, "density": {"method": "The volume that VASP's r²SCAN+rVV10 gave after the learned potential's quench.", "known_error": "It was 4% from the measured density (root mean square) in 45 oxide glasses and dense films.", "g_per_cm3": 2.98}, "thermal_conductivity": {"method": "Calculated by the harmonic theory of Allen and Feldman, in r²SCAN+rVV10 without spin, by our plane-wave PAW DFT code. That relaxed the cell's atoms again at its volume, to 0.003 eV/Å, and found its force constants by perturbation theory, at 500 eV and Γ. They were interpolated to 4×4×4 wavevectors, with the long-ranged forces of the Born charges. A mode's diffusivity sums its couplings to the others by the heat flux, and we gave that sum's delta function a Gaussian's standard deviation of 1.4 meV, which is four spacings of the lower half of the modes. The modes have Bose–Einstein statistics, and the structure is frozen at every temperature. Anharmonicity, the long free paths of sound waves, any electrons' heat and a film's interfaces are left out.", "known_error": "It usually reads low, and it failed its check on films. For about 55 bulk oxide glasses at room temperature, it gave a median 0.8 of the measured value, and 0.65 to 1.1 for eight in ten. About a quarter of those were measured as diffusivities, which we multiplied by our own heat capacities. For 19 oxide and nitride films the median was 0.8 too, but that range was 0.5 to 1.6, and it predicted the changes between one laboratory's films no better than assuming none. In–Zn and In–Ga–Zn oxides read 0.45 to 0.75, and no oxide of Hf or Zr could be checked. Other temperatures are nearly unchecked, and the cold values can be much lower still, as Si₃N₄'s was at 100 K.", "at_300_k_w_per_m_k": 1.25, "along_x_y_and_z_at_300_k_w_per_m_k": [1.27, 1.22, 1.25], "by_temperature_w_per_m_k": {"100 K": 0.514, "150 K": 0.788, "200 K": 0.992, "250 K": 1.14, "300 K": 1.25, "400 K": 1.38, "500 K": 1.46, "600 K": 1.51}}, "dielectric_response": {"method": "Perturbation theory in r²SCAN+rVV10 by our DFT code, on a shifted 2×2×2 mesh, with the ions' part from the harmonic modes at Γ. One soft mode can dominate that part in a cell.", "known_error": "These weren't themselves checked against measurements. In 356 oxide cells both constants were a median 2% above those of a method in VASP, whose static constant erred by about 25% against measured oxides. That one was 1.6 to 1.8 times too high for five of nine films with much La or Zr, and only 0.4 to 0.6 of the four highest measured constants, those of Nb₂O₅, SrTa₂O₆, LaLuO₃ and a bismuth borate.", "electronic_dielectric_constant": 3.47, "static_dielectric_constant": 11.8, "mean_born_charges_e": {"Al": 2.54, "Ca": 2.38, "N": -2.34, "O": -2.05}}, "run_times": ["r²SCAN+rVV10 relaxation, perturbation theory with a field and Allen–Feldman sums in our DFT code (99 atoms): 399 s on 16 vCPUs (AMD EPYC)."]}